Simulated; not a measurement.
{"formula": "HgF", "space_group": "I4/mmm", "property": "relaxed structure and ground state", "method": {"name": "rVV10", "program": "VASP 6.6.1", "in_general": "The crystal is relaxed with density functional theory in VASP, a plane-wave PAW code, using rVV10, a nonlocal van der Waals functional, with spin. DFT starts from a learned potential's guess (PET-MAD or PET-OMat) where that lies near the starting structure, and from the starting structure too where the guess goes far. A few collinear magnetic orders are tried wherever a moment survives, and the relaxation keeps the starting symmetry unless such an order lowers it. All this is at 0 K, for perfectly ordered crystals, without zero-point energy, spin–orbit coupling or a Hubbard U. VASP gives the energies, forces and stresses, and our own optimiser moves the atoms and the cell, with the stress corrected for the finite cutoff."}, "structure": {"cell": {"a": 3.697, "c": 11.124}, "sites": [["Hg", "4e", 0, 0, 0.1163], ["F", "4e", 0, 0, 0.3143]], "relaxed_in": "rVV10", "starting_structure": "a measured one from the Crystallography Open Database", "before_relaxation": {"space_group": "I4/mmm", "cell": {"a": 3.66, "c": 10.9}, "sites": [["Hg", "4e", 0, 0, 0.111], ["F", "4e", 0, 0, 0.323]]}}, "values": {"volume_Å3_per_atom": 19.0, "density_g_per_cm3": 9.59, "formation_energy_eV_per_atom": -1.266, "band_gap_eV": 1.23, "least_direct_gap_eV": 2.16, "magnetic_order": "none"}, "measured": ["Measured at an unlisted temperature: a = 3.660 Å and c = 10.900 Å (Wyckoff, Crystal Structures, volume 1, 1963; COD 9008977). The relaxed volume is 4.1% larger. In the measured cell, the relaxed fractional coordinates put every atom within 0.10 Å of its measured place."], "notes_on_the_results": {"notes": ["Relaxed HgF: space group I4/mmm, 4 atoms in the primitive cell, 19.00 Å³ per atom, 9.59 g/cm³", "Neighbours: Hg has 5 F (1 at 2.20 and 4 at 2.73 Å) and 1 Hg at 2.59 Å. F has 5 Hg (1 at 2.20 and 4 at 2.73 Å).", "The strongest bonds, judged by their lengths, form separate Hg₂F₂ groups, and the shortest contact between those is Hg–F at 2.73 Å.", "Formation energy: −1.266 eV per atom, from bcc Hg (space group Im-3m; rVV10 puts this form 18 meV per atom lower than α-Hg) and F₂ molecules.", "Magnetism: no moments survive from a start with parallel spins.", "Band gap (rVV10): 1.23 eV, indirect, from a point near k = (0.4, 0.4, 1) to the zone-boundary point k = (0, 0, 1). The least direct gap is 2.16 eV, at the zone-boundary point k = (0, 0, 1). Here k is in the reciprocal axes of the conventional cell."]}, "run_times": {"this_calculation": ["VASP, rVV10 single point (4 atoms, 75 k-points, spin-polarised, light settings): 20 s on 16 vCPUs (Intel Xeon).", "The learned potential PET-OMat, finite-difference Hessian to precondition DFT's relaxation, 2 runs (4 atoms): 9 s each on 4 vCPUs (Intel Xeon).", "VASP, rVV10 relaxation, 2 runs (4 atoms): 40 s (75 k-points, 4 steps) and 55 s (243 k-points, 3 steps) on 16 vCPUs (AMD EPYC).", "VASP, rVV10 single point with band energies (4 atoms, 147 k-points, bands at 101 k-points): 35 s on 16 vCPUs (Intel Xeon).", "Together these used 41 vCPU-minutes."]}}